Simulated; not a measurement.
{"material": "amorphous SiO₂/largely crystalline HfO₂ with an oxide layer of 75% Sc and 25% Mo", "family": "dipole layers between amorphous silica and largely crystalline hafnia", "design": {"dopant": "Sc", "codopant": "Mo", "share": 25}, "added_cations_1e14_per_cm2": {"Mo": 1.81, "Sc": 5.44}, "method": "Learned potentials made this structure. NEP89 quenched the two films, and PET-MAD relaxed them, and then, with every mass set to 25 u, melted the middle of the stack at 5000 K, held it at 3200 K for 4.5 ps, cooled it to 1400 K in 9 ps and then to 100 K, and relaxed it. r²SCAN at 500 eV (PAW, Γ point, dipole correction) then relaxed it for up to 12 steps, towards 0.12 eV/Å. Atoms tagged 0 stayed where the potentials put them, and those tagged 2 moved as one body. The undoped stacks' and crystalline oxides' values were calculated beforehand in the DFT code, with the same PAW files. A threshold shift is the vacuum step of a blank, which is the same stack with a layer of HfO₂, less this stack's.", "check_against_measurements": "This method missed its check: for six elements, differences between mean shifts were 0.32 V off, where 0.25 was allowed and predicting no change gives 0.44. That supports a large change's direction, and not its size. The other quantities are unchecked. No measured shift was compared for Mo. Measured with Sc alone, in other stacks: −0.05 V for a whole film of its oxide, with fixed charge taken out (Adachi et al., ECS Transactions 11(4), 157, 2007).", "limits": "There is no silicon channel, gate metal or fixed charge, and the layer was put at the interface by hand. The potentials have no explicit long-range electrostatics. PET-MAD's energies favour large dipoles more than r²SCAN's do, so it probably exaggerates differences between layers. The slab's free faces can set its gap. The melt's height is fixed by an assumed volume for each oxide, which the added thickness mostly repeats.", "note": "This is one small glass. Its step scatters from glass to glass by 0.6 to 1.2 V, depending on the layer, so only the mean of many is a prediction. A state's shares are as the DFT code divides it among the atoms, and another division would give other shares.", "zero_of_the_shifts": "The blank only adds HfO₂ to HfO₂, which should shift nothing, yet its vacuum step lies 0.26 ± 0.05 V from that of the stack with no layer, for an unknown cause. So the zero of these shifts is unsure by about that much, and those from the blank were mostly more negative than the measured ones. This layer's mean shift is negative from the blank and positive from the stack with no layer, so the calculation doesn't show which way it moves a threshold.", "threshold_shift_of_all_cells_V": {"mean": -0.052, "standard_error": 0.078, "cells": 125, "mean_from_the_stack_with_no_layer": 0.204}, "r2SCAN": {"vacuum_step_hafnia_less_silica_eV": -0.009, "slab_gap_eV": 1.973, "highest_filled_state_shares": {"O": 0.95, "Si": 0.0, "Hf": 0.05, "Sc": 0.0, "Mo": 0.0}, "lowest_empty_state_shares": {"O": 0.41, "Si": 0.01, "Hf": 0.01, "Sc": 0.02, "Mo": 0.55}, "threshold_shift_V": -1.846, "largest_force_left_eV_per_angstrom": 0.049, "dopants": {"Mo": {"effective_coordination_number": 3.56, "oxygen_bond_angstrom": 1.771, "share_of_its_oxygens_on_Si": 0.25, "share_of_its_oxygens_on_Hf": 0.38}, "Sc": {"effective_coordination_number": 4.59, "oxygen_bond_angstrom": 2.064, "share_of_its_oxygens_on_Si": 0.48, "share_of_its_oxygens_on_Hf": 0.43}}, "Si_O_Si_bridges": 41, "oxygens_on_one_Si": 15, "O_O_bonds": 0}, "structure_from_the_learned_potentials": {"cell_angstrom": [10.5, 10.5, 29.0], "elements": "O O O O O O O O O O Si O O Si O Si O Si Si Si O O Si O Si Si O O O O O O O O O Si Si Si Si O O O O Si Si Si Si O O O O O O Si O Si Si Si O Si Si O O O Si O O O O O O O Hf O O Hf O O O Hf Hf O Hf O Hf Hf Hf Hf O Hf O O Hf O O O Hf Hf Hf O O O O O O O O O O O O Hf Hf O Hf Hf O O O Hf O O Hf O O O O O Hf O O O O O O Hf O O Hf O O O O Hf Sc O O Mo Sc O O O Sc O O O O O O Sc Mo O Sc O Sc O O", "tags": "00000010100110011001011100111000000101111111001101010010101110101011111111121122221111221121212211222221111222121122121111112121212212212211222211111111111111111111111", "positions_angstrom": [[5.554, 1.892, 6.154], [6.562, 4.452, 5.646], [10.26, 9.547, 7.592], [0.335, 1.472, 8.71], [4.855, 10.169, 7.519], [3.696, 0.195, 5.178], [9.43, 2.643, 11.524], [0.95, 10.071, 5.265], [8.542, 8.549, 12.13], [6.982, 8.707, 7.62], [5.445, 3.518, 6.449], [1.358, 10.256, 19.461], [3.552, 10.12, 11.231], [2.313, 3.588, 6.082], [0.058, 5.784, 7.857], [3.579, 7.004, 9.504], [1.954, 1.242, 12.136], [0.138, 5.9, 6.243], [1.889, 1.726, 8.314], [3.536, 4.945, 11.405], [4.656, 7.613, 8.424], [2.99, 3.444, 11.596], [0.838, 5.626, 12.035], [7.914, 3.629, 9.532], [2.177, 0.62, 5.638], [10.296, 10.442, 8.92], [3.574, 5.414, 9.861], [1.041, 10.038, 10.095], [7.144, 3.91, 12.04], [8.821, 9.131, 5.561], [3.919, 3.954, 5.991], [5.776, 3.847, 8.039], [0.394, 7.495, 5.893], [2.238, 0.575, 7.247], [6.264, 9.827, 5.378], [4.799, 9.132, 11.208], [7.304, 8.705, 6.006], [2.256, 0.42, 10.72], [0.544, 6.47, 9.244], [0.092, 7.089, 12.263], [8.896, 10.316, 9.64], [6.271, 5.578, 10.084], [2.439, 5.822, 12.312], [2.872, 2.438, 12.864], [7.601, 5.665, 6.089], [6.919, 4.729, 8.842], [5.284, 2.717, 14.804], [4.091, 7.706, 10.902], [7.612, 5.646, 7.711], [2.004, 7.242, 9.094], [9.173, 5.46, 5.642], [7.111, 1.519, 11.096], [2.057, 3.175, 7.63], [10.387, 9.056, 6.049], [9.895, 7.499, 9.827], [5.102, 0.3, 6.035], [6.722, 5.442, 11.715], [5.566, 8.991, 8.384], [1.728, 2.803, 13.967], [9.2, 7.312, 11.305], [7.914, 2.911, 11.015], [7.103, 7.134, 5.552], [8.305, 6.022, 11.339], [1.957, 2.213, 5.216], [3.646, 8.85, 14.964], [1.336, 4.87, 5.732], [5.824, 9.466, 9.913], [6.602, 6.426, 13.077], [10.158, 0.087, 12.858], [0.665, 5.336, 10.446], [2.779, 1.503, 9.633], [4.639, 7.787, 14.252], [6.546, 2.467, 19.586], [6.59, 1.668, 17.831], [7.91, 4.134, 19.516], [1.187, 7.205, 22.289], [8.229, 1.587, 20.215], [5.629, 9.125, 17.591], [8.186, 5.839, 23.765], [9.937, 4.54, 23.394], [4.689, 1.956, 22.292], [4.689, 5.836, 23.762], [9.429, 4.023, 18.152], [6.644, 6.864, 18.041], [10.068, 0.579, 19.569], [10.391, 1.999, 13.091], [6.435, 9.788, 23.391], [6.44, 4.543, 23.392], [9.554, 1.921, 17.914], [5.249, 0.481, 16.804], [6.435, 8.316, 22.0], [0.971, 2.067, 20.182], [1.186, 1.954, 22.294], [8.218, 6.976, 20.204], [1.186, 8.645, 23.814], [8.185, 0.587, 23.769], [4.635, 7.367, 17.913], [9.989, 7.174, 19.205], [9.935, 9.79, 23.392], [2.938, 3.066, 22.008], [9.937, 3.066, 22.006], [8.184, 8.646, 23.812], [4.69, 3.396, 23.819], [5.046, 5.911, 16.46], [9.247, 9.119, 18.764], [5.529, 4.259, 18.738], [4.71, 1.884, 20.213], [4.683, 0.587, 23.764], [9.937, 8.316, 22.002], [2.937, 8.317, 22.002], [2.1, 8.956, 14.355], [8.186, 7.204, 22.287], [4.028, 4.178, 17.417], [0.784, 7.688, 17.617], [4.686, 7.204, 22.288], [2.938, 4.54, 23.394], [0.956, 6.399, 14.941], [1.188, 5.835, 23.763], [0.355, 4.97, 19.181], [6.657, 5.793, 19.753], [4.389, 2.584, 16.194], [7.464, 7.502, 15.553], [2.19, 5.232, 19.787], [7.69, 10.316, 16.32], [8.188, 3.397, 23.819], [9.376, 2.094, 14.706], [9.934, 5.787, 21.807], [6.426, 1.641, 15.112], [8.187, 1.953, 22.294], [3.709, 0.63, 17.977], [1.186, 3.394, 23.822], [2.929, 0.538, 21.808], [2.831, 3.427, 18.828], [2.937, 5.789, 21.808], [9.932, 0.538, 21.809], [2.765, 1.214, 19.604], [4.686, 8.644, 23.815], [6.434, 0.538, 21.808], [8.212, 1.754, 16.252], [4.868, 6.92, 19.922], [1.184, 0.586, 23.766], [6.438, 5.788, 21.804], [6.44, 3.067, 22.005], [2.935, 9.791, 23.392], [7.252, 5.699, 16.445], [8.063, 3.836, 16.628], [3.172, 8.253, 16.454], [1.254, 4.713, 14.921], [6.756, 8.18, 13.823], [1.15, 10.359, 16.835], [1.272, 7.059, 20.192], [5.873, 4.211, 14.708], [0.187, 8.888, 13.434], [3.078, 5.92, 18.164], [0.27, 4.581, 13.139], [0.469, 4.103, 16.33], [4.409, 10.228, 15.109], [10.135, 8.747, 15.309], [5.907, 9.357, 12.333], [7.714, 8.687, 17.31], [1.167, 8.77, 16.304], [4.318, 2.293, 13.533], [4.75, 5.745, 14.24], [4.906, 5.142, 12.193], [7.605, 10.206, 11.048], [9.027, 6.072, 17.699], [3.04, 4.76, 15.236]]}, "structure_after_r2SCAN": {"cell_angstrom": [10.5, 10.5, 29.0], "elements": "O O O O O O O O O O Si O O Si O Si O Si Si Si O O Si O Si Si O O O O O O O O O Si Si Si Si O O O O Si Si Si Si O O O O O O Si O Si Si Si O Si Si O O O Si O O O O O O O Hf O O Hf O O O Hf Hf O Hf O Hf Hf Hf Hf O Hf O O Hf O O O Hf Hf Hf O O O O O O O O O O O O Hf Hf O Hf Hf O O O Hf O O Hf O O O O O Hf O O O O O O Hf O O Hf O O O O Hf Sc O O Mo Sc O O O Sc O O O O O O Sc Mo O Sc O Sc O O", "tags": "00000010100110011001011100111000000101111111001101010010101110101011111111121122221111221121212211222221111222121122121111112121212212212211222211111111111111111111111", "positions_angstrom": [[5.554, 1.892, 6.154], [6.562, 4.452, 5.646], [10.26, 9.547, 7.592], [0.335, 1.472, 8.71], [4.855, 10.169, 7.519], [3.696, 0.195, 5.178], [9.423, 2.822, 11.451], [0.95, 10.071, 5.265], [8.555, 8.449, 12.074], [6.982, 8.707, 7.62], [5.445, 3.518, 6.449], [1.104, 10.2, 19.181], [3.605, 10.133, 11.216], [2.313, 3.588, 6.082], [0.058, 5.784, 7.857], [3.593, 7.03, 9.529], [1.872, 1.165, 12.095], [0.138, 5.9, 6.243], [1.889, 1.726, 8.314], [3.476, 4.894, 11.35], [4.656, 7.613, 8.424], [2.806, 3.434, 11.519], [0.833, 5.609, 11.985], [7.916, 3.646, 9.499], [2.177, 0.62, 5.638], [10.296, 10.442, 8.92], [3.553, 5.429, 9.833], [1.051, 10.0, 10.091], [7.068, 3.904, 12.023], [8.821, 9.131, 5.561], [3.919, 3.954, 5.991], [5.776, 3.847, 8.039], [0.394, 7.495, 5.893], [2.238, 0.575, 7.247], [6.264, 9.827, 5.378], [4.888, 9.166, 11.197], [7.304, 8.705, 6.006], [2.29, 0.374, 10.692], [0.562, 6.465, 9.231], [0.079, 7.05, 12.18], [8.905, 10.303, 9.636], [6.244, 5.594, 10.051], [2.428, 5.811, 12.286], [2.759, 2.416, 12.792], [7.601, 5.665, 6.089], [6.919, 4.729, 8.842], [5.21, 2.75, 14.642], [4.137, 7.732, 10.914], [7.612, 5.646, 7.711], [2.005, 7.269, 9.118], [9.173, 5.46, 5.642], [7.129, 1.553, 11.05], [2.057, 3.175, 7.63], [10.387, 9.056, 6.049], [9.864, 7.449, 9.781], [5.102, 0.3, 6.035], [6.651, 5.431, 11.681], [5.566, 8.991, 8.384], [1.618, 2.742, 13.899], [9.164, 7.207, 11.243], [7.881, 2.96, 10.985], [7.103, 7.134, 5.552], [8.285, 5.924, 11.33], [1.957, 2.213, 5.216], [3.4, 8.862, 14.673], [1.336, 4.87, 5.732], [5.856, 9.471, 9.891], [6.472, 6.487, 12.948], [9.704, 0.21, 12.485], [0.686, 5.304, 10.399], [2.79, 1.476, 9.618], [4.523, 7.847, 14.087], [6.275, 2.355, 19.298], [6.387, 1.404, 17.596], [7.634, 4.028, 19.38], [0.895, 7.165, 22.02], [7.96, 1.52, 19.938], [5.332, 9.114, 17.259], [7.894, 5.799, 23.496], [9.645, 4.5, 23.125], [4.397, 1.916, 22.023], [4.397, 5.796, 23.492], [9.17, 3.833, 18.066], [6.348, 6.849, 17.844], [9.78, 0.428, 19.328], [10.286, 2.039, 12.979], [6.143, 9.749, 23.122], [6.147, 4.503, 23.123], [9.344, 1.729, 17.688], [4.857, 0.486, 16.558], [6.143, 8.276, 21.73], [0.673, 2.03, 19.895], [0.894, 1.914, 22.025], [7.919, 6.928, 19.951], [0.893, 8.605, 23.546], [7.892, 0.547, 23.5], [4.364, 7.358, 17.676], [9.698, 7.04, 18.976], [9.642, 9.75, 23.123], [2.646, 3.026, 21.739], [9.645, 3.026, 21.737], [7.892, 8.606, 23.542], [4.398, 3.356, 23.55], [4.793, 5.938, 16.239], [8.941, 9.043, 18.558], [5.371, 4.186, 18.354], [4.43, 1.846, 19.933], [4.391, 0.547, 23.495], [9.645, 8.276, 21.733], [2.644, 8.277, 21.733], [1.916, 8.919, 13.948], [7.894, 7.164, 22.018], [3.771, 4.181, 17.158], [0.314, 7.603, 17.271], [4.394, 7.164, 22.019], [2.646, 4.5, 23.125], [0.901, 6.375, 14.925], [0.895, 5.795, 23.494], [0.122, 4.922, 18.944], [6.396, 5.718, 19.504], [4.262, 2.574, 15.993], [7.305, 7.308, 15.463], [1.961, 5.254, 19.518], [7.614, 10.08, 15.843], [7.895, 3.357, 23.55], [9.245, 2.055, 14.551], [9.642, 5.747, 21.538], [6.284, 1.603, 14.896], [7.895, 1.914, 22.025], [3.326, 0.648, 17.68], [0.894, 3.354, 23.553], [2.637, 0.498, 21.539], [2.613, 3.456, 18.599], [2.645, 5.749, 21.539], [9.64, 0.498, 21.54], [2.453, 1.192, 19.364], [4.394, 8.604, 23.546], [6.142, 0.498, 21.539], [8.034, 1.553, 16.046], [4.548, 6.813, 19.672], [0.892, 0.546, 23.497], [6.146, 5.748, 21.536], [6.147, 3.027, 21.736], [2.643, 9.752, 23.124], [7.003, 5.503, 16.314], [7.87, 3.627, 16.507], [2.868, 8.22, 16.132], [1.139, 4.676, 14.838], [6.772, 8.206, 13.815], [0.814, 10.168, 16.423], [0.997, 7.051, 19.909], [5.795, 4.253, 14.643], [0.065, 9.024, 12.995], [2.796, 5.929, 17.859], [0.214, 4.574, 13.068], [0.342, 4.024, 16.212], [4.05, 10.298, 14.843], [9.939, 8.61, 14.761], [5.988, 9.425, 12.326], [7.41, 8.636, 17.115], [0.861, 8.568, 15.925], [4.241, 2.361, 13.368], [4.634, 5.814, 14.11], [4.85, 5.038, 12.125], [7.863, 10.322, 11.255], [8.691, 5.844, 17.574], [2.933, 4.684, 15.077]]}, "run_times": ["melt and quench of 2 cells with the learned potential PET-MAD, 64 runs (167 atoms): 2,486 to 5,265 s each on 4 vCPUs (AMD EPYC, Intel Xeon).", "r²SCAN relaxation, 127 runs (167 atoms): 100 to 968 s each on 16 vCPUs (AMD EPYC, Intel Xeon).", "HSE06 single point, 4 runs (167 atoms): 435 to 449 s each on 16 vCPUs (AMD EPYC)."]}